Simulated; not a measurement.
{"material": "VZn₃ on O-terminated diamond(111)", "family": "contacts to diamond", "design": {"semiconductor": "diamond", "face": "(111)", "contact": "VZn3", "termination": "O"}, "name": "VZn₃ on O-terminated diamond(111)", "semiconductor": "diamond", "semiconductor_face": "(111)", "contact": "VZn3", "contact_structure": "relaxed from COD 1527225", "contact_space_group": "Pm-3m", "spin": "none, so any magnetic order is left out", "terminating_element": "O", "segregated_element": null, "method": "Periodic cells of alternating semiconductor and contact, each with two interfaces and its own orientation of the contact, which takes the strain. The learned potential PET-MAD chose each cell's endings and arrangement. Our DFT code then relaxed all but the semiconductor's middle in r²SCAN (PAW, 480 eV). A barrier joins r²SCAN's Fermi level to the bulk's HSE06 band edges through the electrostatic potential in that middle, with spin–orbit coupling in the valence edge. It and the interface energy are means of the cell's two interfaces. The interface energy is against the bulk semiconductor and the strained contact, whose strain energy is the learned potential's, at the chemical potentials given, which are in the middle of any range that is left free, and against the pure element for any added atoms. That with no reservoir has each cell at the potentials that favour it least, of those that the two crystals allow. A relaxation has settled once its forces are under 0.12 eV/Å and the next step promises under 0.03 eV, or once they are under 0.35 eV/Å and two steps have gained under 0.03 eV.", "check_against_measurements": {"summary": "This method failed its comparison with measurements on such contacts. Against published hole barriers of 38 contacts on bare or terminated diamond, it was 0.62 eV off (root mean square), and 0.31 eV too high on average. The difference between two contacts or terminations was 0.66 eV off, which ties with the 0.67 eV of predicting none. Compounds and interface energies are unchecked. That comparison came before terminated faces were made to keep their order, and a rerun of most of those cases was no better. The calculated gap is 5.30 eV, against a measured 5.47 (as quoted by Baumann and Nemanich, Journal of Applied Physics 83, 2072, 1998). So these values are this method's, and aren't known to be a real contact's.", "properties": {}}, "notes": ["the interface energy includes the added atoms' binding, against their own gas or crystal, so it can be negative", "every interface is clean and at 0 K; the search lets the outer 3 to 4 Å of each crystal mix, which for a reactive metal can take up most or all of the contact, as that may be only 11 Å thick", "the search is short and can miss the lowest arrangement, and the barriers have no image lowering or band bending", "the k-mesh is shifted to leave out the zone's centre, so states at a band's very edge aren't sampled; a negative barrier means that the Fermi level lies in the band, and its size is rough", "VASP supplied the band edges' small steps from the k-mesh to the true extrema, and the spin–orbit shift", "each face has one terminating atom for each of its outer atoms, and the search favoured arrangements that keep that layer on it under the contact"], "electron_barrier_eV": 3.84, "hole_barrier_eV": 1.46, "hse06_band_gap_eV": 5.3, "interface_energy_J_per_m2": -2.48, "interface_energy_with_no_reservoir_J_per_m2": -2.41, "values_are": "means over the cells", "cells_without_a_result": 0, "barrier_standard_error_eV": 0.37, "barrier_standard_error_is": "from the 0.52 eV by which such a contact's cells usually scatter", "chemical_potentials_against_the_elements_eV": {"C": 0.0, "V": -0.17, "Zn": -0.06}, "cells": [{"contact_face": "(111)", "contact_strains_percent": [-5.8, -5.8], "area_angstrom2": 22.0, "formula": "C80O8V6Zn14", "electron_barrier_eV": 3.9, "hole_barrier_eV": 1.4, "interface_energy_J_per_m2": -2.52, "k_mesh": [6, 6, 1], "largest_force_eV_per_angstrom": 0.191, "relaxation_settled": true, "thickest_mixed_layer_angstrom": 0.0, "contact_atoms": 20, "contact_atoms_over_3.6_angstrom_from_the_semiconductors": 14, "structure_from_the_learned_potential": {"lattice_angstrom": [[5.035, 0.0, 0.0], [-2.518, 4.361, 0.0], [0.024, -0.955, 35.558]], "species": ["V", "Zn", "Zn", "Zn", "Zn", "V", "O", "O", "O", "O", "C", "C", "C", "C", "C", "C", "C", "C", "C", "C", "C", "C", "C", "C", "C", "C", "C", "C", "C", "C", "C", "C", "C", "C", "C", "C", "C", "C", "C", "C", "C", "C", "C", "C", "C", "C", "C", "C", "C", "C", "C", "C", "C", "C", "C", "C", "C", "C", "C", "C", "C", "C", "C", "C", "C", "C", "C", "C", "C", "C", "C", "C", "C", "C", "C", "C", "C", "C", "C", "C", "C", "C", "C", "C", "C", "C", "C", "C", "C", "C", "O", "O", "O", "O", "V", "Zn", "Zn", "Zn", "Zn", "V", "Zn", "V", "Zn", "Zn", "Zn", "V", "Zn", "Zn"], "cartesian_positions_angstrom": [[-0.313, 3.276, -14.527], [3.42, 1.051, -14.416], [0.992, 1.064, -14.377], [2.195, 3.267, -13.307], [-0.528, 1.839, -12.399], [2.345, 0.038, -12.078], [2.23, 3.05, -11.33], [0.969, 0.895, -11.303], [3.466, 0.931, -10.919], [-0.378, 3.114, -10.81], [1.859, 3.287, -10.056], [0.598, 1.11, -9.976], [4.234, 0.457, -9.886], [0.468, 2.649, -9.85], [2.484, 2.93, -8.554], [1.218, 0.746, -8.544], [3.794, 0.708, -8.439], [0.033, 2.887, -8.421], [-1.269, 3.637, -8.077], [2.5, 1.464, -8.081], [1.262, 3.631, -7.881], [-0.009, 1.451, -7.877], [2.51, 1.459, -6.463], [-1.263, 3.638, -6.461], [1.266, 3.632, -6.388], [0.005, 1.45, -6.388], [3.767, 2.187, -5.928], [2.51, 0.007, -5.929], [1.266, 2.178, -5.891], [5.044, -0.006, -5.899], [3.77, 2.177, -4.37], [2.515, 0.0, -4.372], [1.267, 2.172, -4.358], [-2.51, 4.355, -4.362], [1.263, 0.723, -3.844], [0.002, 2.903, -3.858], [3.777, 0.722, -3.855], [2.518, 2.902, -3.845], [1.259, 0.727, -2.313], [0.0, 2.907, -2.313], [3.777, 0.727, -2.313], [2.518, 2.907, -2.313], [2.518, 1.454, -1.799], [1.259, 3.634, -1.799], [0.0, 1.454, -1.799], [-1.259, 3.634, -1.799], [2.518, 1.454, -0.257], [1.259, 3.634, -0.257], [0.0, 1.454, -0.257], [-1.259, 3.634, -0.257], [-1.259, 2.18, 0.257], [-2.518, 4.361, 0.257], [1.259, 2.18, 0.257], [0.0, 4.361, 0.257], [-1.259, 2.18, 1.799], [-2.518, 4.361, 1.799], [1.259, 2.18, 1.799], [0.0, 4.361, 1.799], [0.0, 2.907, 2.313], [1.259, 0.727, 2.313], [2.518, 2.907, 2.313], [3.777, 0.727, 2.313], [0.003, 2.903, 3.842], [1.262, 0.724, 3.86], [2.522, 2.901, 3.846], [3.777, 0.725, 3.855], [-1.255, 3.621, 4.356], [1.261, 3.624, 4.354], [2.522, 1.458, 4.374], [-0.0, 1.459, 4.369], [-1.258, 3.616, 5.889], [1.261, 3.617, 5.89], [0.002, 1.458, 5.925], [2.519, 1.456, 5.931], [2.522, 4.346, 6.377], [0.0, 4.343, 6.383], [-1.255, 2.181, 6.459], [1.261, 2.182, 6.458], [2.525, 4.354, 7.866], [0.004, 4.349, 7.878], [-1.248, 2.188, 8.078], [1.257, 2.192, 8.078], [3.784, 0.681, 8.409], [1.26, 0.69, 8.423], [2.524, 2.938, 8.542], [0.002, 2.946, 8.565], [3.791, 0.215, 9.84], [1.245, 0.214, 9.861], [2.521, 3.638, 9.986], [0.002, 3.761, 10.084], [3.856, 1.237, 10.754], [1.174, 1.181, 10.837], [2.534, 3.151, 11.303], [0.041, 3.61, 11.48], [2.577, 1.36, 12.036], [-0.045, 0.472, 12.381], [-0.127, 3.096, 13.426], [2.407, 3.11, 14.367], [1.185, 0.89, 14.449], [3.699, 0.945, 14.532], [2.22, 0.428, 16.682], [4.733, 0.387, 16.707], [3.463, 2.58, 16.644], [0.874, 2.62, 16.34], [2.271, 3.319, 19.228], [-0.248, 3.387, 18.794], [0.992, 1.216, 18.869], [3.538, 1.203, 18.899]]}, "structure_relaxed_in_r2scan": {"lattice_angstrom": [[5.035, 0.0, 0.0], [-2.518, 4.361, 0.0], [0.038, -0.735, 35.659]], "species": ["V", "Zn", "Zn", "Zn", "Zn", "V", "O", "O", "O", "O", "C", "C", "C", "C", "C", "C", "C", "C", "C", "C", "C", "C", "C", "C", "C", "C", "C", "C", "C", "C", "C", "C", "C", "C", "C", "C", "C", "C", "C", "C", "C", "C", "C", "C", "C", "C", "C", "C", "C", "C", "C", "C", "C", "C", "C", "C", "C", "C", "C", "C", "C", "C", "C", "C", "C", "C", "C", "C", "C", "C", "C", "C", "C", "C", "C", "C", "C", "C", "C", "C", "C", "C", "C", "C", "C", "C", "C", "C", "C", "C", "O", "O", "O", "O", "V", "Zn", "Zn", "Zn", "Zn", "V", "Zn", "V", "Zn", "Zn", "Zn", "V", "Zn", "Zn"], "cartesian_positions_angstrom": [[-0.274, 3.152, -14.656], [3.472, 0.918, -14.404], [1.037, 0.937, -14.334], [2.237, 3.12, -13.377], [-0.45, 1.833, -12.447], [2.405, 0.022, -12.057], [2.174, 3.08, -11.36], [0.975, 0.893, -11.317], [3.475, 0.955, -10.89], [-0.399, 3.103, -10.802], [1.859, 3.289, -10.069], [0.613, 1.102, -9.991], [4.242, 0.458, -9.88], [0.464, 2.646, -9.858], [2.488, 2.93, -8.559], [1.229, 0.754, -8.548], [3.804, 0.716, -8.437], [0.035, 2.893, -8.425], [-1.267, 3.644, -8.079], [2.511, 1.468, -8.075], [1.266, 3.637, -7.886], [0.0, 1.457, -7.876], [2.506, 1.46, -6.458], [-1.271, 3.642, -6.46], [1.264, 3.634, -6.393], [0.002, 1.452, -6.386], [3.765, 2.186, -5.931], [2.51, 0.005, -5.931], [1.261, 2.18, -5.895], [5.037, -0.001, -5.89], [3.767, 2.184, -4.378], [2.512, 0.001, -4.378], [1.264, 2.177, -4.361], [-2.513, 4.357, -4.357], [1.261, 0.725, -3.851], [-0.003, 2.906, -3.861], [3.774, 0.726, -3.86], [2.516, 2.907, -3.847], [1.259, 0.727, -2.313], [0.0, 2.907, -2.313], [3.777, 0.727, -2.313], [2.518, 2.907, -2.313], [2.518, 1.454, -1.799], [1.259, 3.634, -1.799], [0.0, 1.454, -1.799], [-1.259, 3.634, -1.799], [2.518, 1.454, -0.257], [1.259, 3.634, -0.257], [0.0, 1.454, -0.257], [-1.259, 3.634, -0.257], [-1.259, 2.18, 0.257], [-2.518, 4.361, 0.257], [1.259, 2.18, 0.257], [0.0, 4.361, 0.257], [-1.259, 2.18, 1.799], [-2.518, 4.361, 1.799], [1.259, 2.18, 1.799], [0.0, 4.361, 1.799], [0.0, 2.907, 2.313], [1.259, 0.727, 2.313], [2.518, 2.907, 2.313], [3.777, 0.727, 2.313], [0.002, 2.91, 3.848], [1.261, 0.729, 3.858], [2.518, 2.906, 3.85], [3.781, 0.729, 3.86], [-1.258, 3.629, 4.357], [1.26, 3.629, 4.36], [2.52, 1.459, 4.378], [0.005, 1.464, 4.375], [-1.252, 3.629, 5.889], [1.264, 3.629, 5.892], [0.006, 1.463, 5.928], [2.523, 1.465, 5.933], [2.525, 4.355, 6.382], [0.005, 4.355, 6.39], [-1.251, 2.192, 6.458], [1.263, 2.193, 6.462], [2.529, 4.36, 7.868], [0.005, 4.354, 7.886], [-1.242, 2.194, 8.074], [1.266, 2.195, 8.082], [3.787, 0.69, 8.414], [1.264, 0.696, 8.429], [2.531, 2.945, 8.545], [0.01, 2.946, 8.569], [3.796, 0.206, 9.848], [1.253, 0.206, 9.872], [2.527, 3.63, 9.99], [0.009, 3.732, 10.082], [3.856, 1.215, 10.769], [1.192, 1.162, 10.852], [2.532, 3.156, 11.299], [0.047, 3.533, 11.457], [2.574, 1.381, 12.056], [-0.071, 0.444, 12.4], [-0.121, 3.06, 13.403], [2.416, 3.085, 14.324], [1.198, 0.836, 14.424], [3.703, 0.927, 14.603], [2.082, 0.484, 16.729], [4.591, 0.419, 16.747], [3.294, 2.608, 16.738], [0.658, 2.686, 16.07], [2.308, 3.2, 19.538], [-0.18, 3.288, 18.748], [0.998, 1.094, 18.954], [3.556, 1.142, 18.974]]}}, {"contact_face": "(111)", "contact_strains_percent": [-5.8, -5.8], "area_angstrom2": 22.0, "formula": "C72O8V6Zn15", "electron_barrier_eV": 3.78, "hole_barrier_eV": 1.52, "interface_energy_J_per_m2": -2.44, "rough_electron_barriers_at_the_semiconductors_upper_and_lower_faces_from_the_field_in_its_middle_eV": [3.71, 3.85], "k_mesh": [6, 6, 1], "largest_force_eV_per_angstrom": 0.273, "relaxation_settled": true, "thickest_mixed_layer_angstrom": 0.0, "contact_atoms": 21, "contact_atoms_over_3.6_angstrom_from_the_semiconductors": 16, "structure_from_the_learned_potential": {"lattice_angstrom": [[5.035, 0.0, 0.0], [-2.518, 4.361, 0.0], [2.118, -2.199, 33.973]], "species": ["V", "Zn", "Zn", "Zn", "Zn", "V", "O", "O", "O", "O", "C", "C", "C", "C", "C", "C", "C", "C", "C", "C", "C", "C", "C", "C", "C", "C", "C", "C", "C", "C", "C", "C", "C", "C", "C", "C", "C", "C", "C", "C", "C", "C", "C", "C", "C", "C", "C", "C", "C", "C", "C", "C", "C", "C", "C", "C", "C", "C", "C", "C", "C", "C", "C", "C", "C", "C", "C", "C", "C", "C", "C", "C", "C", "C", "C", "C", "C", "C", "C", "C", "C", "C", "O", "O", "O", "O", "V", "Zn", "Zn", "V", "Zn", "Zn", "Zn", "V", "Zn", "Zn", "Zn", "V", "Zn", "Zn", "Zn"], "cartesian_positions_angstrom": [[0.268, 0.192, -12.567], [2.761, 0.202, -12.477], [1.538, 2.34, -12.4], [-0.961, 2.387, -12.117], [1.509, 3.964, -10.463], [1.313, 0.664, -10.07], [2.76, 1.318, -9.236], [-1.054, 3.519, -9.19], [0.201, 1.366, -8.972], [1.633, 3.39, -8.718], [3.172, 1.077, -7.925], [-0.611, 3.268, -7.904], [-0.472, 1.735, -7.852], [0.822, 3.887, -7.816], [2.555, 1.436, -6.448], [-1.222, 3.611, -6.441], [-0.02, 1.468, -6.419], [1.218, 3.66, -6.386], [2.52, 4.362, -5.984], [1.262, 2.182, -5.983], [3.776, 2.182, -5.849], [2.506, 0.011, -5.836], [1.265, 2.181, -4.385], [0.005, 0.0, -4.384], [3.771, 2.186, -4.341], [2.509, 0.01, -4.341], [1.256, 0.735, -3.85], [0.004, 2.913, -3.852], [3.776, 0.73, -3.848], [2.512, 2.912, -3.853], [1.259, 0.727, -2.313], [0.0, 2.907, -2.313], [3.777, 0.727, -2.313], [2.518, 2.907, -2.313], [2.518, 1.454, -1.799], [1.259, 3.634, -1.799], [0.0, 1.454, -1.799], [-1.259, 3.634, -1.799], [2.518, 1.454, -0.257], [1.259, 3.634, -0.257], [0.0, 1.454, -0.257], [-1.259, 3.634, -0.257], [-1.259, 2.18, 0.257], [-2.518, 4.361, 0.257], [1.259, 2.18, 0.257], [0.0, 4.361, 0.257], [-1.259, 2.18, 1.799], [-2.518, 4.361, 1.799], [1.259, 2.18, 1.799], [0.0, 4.361, 1.799], [0.0, 2.907, 2.313], [1.259, 0.727, 2.313], [2.518, 2.907, 2.313], [3.777, 0.727, 2.313], [-0.005, 2.903, 3.846], [1.256, 0.726, 3.856], [2.508, 2.904, 3.844], [3.77, 0.725, 3.854], [-1.268, 3.626, 4.362], [1.254, 3.629, 4.358], [-0.006, 1.452, 4.361], [2.515, 1.458, 4.364], [1.249, 3.625, 5.891], [-1.267, 3.623, 5.899], [2.506, 1.459, 5.911], [-0.011, 1.458, 5.916], [2.512, -0.006, 6.379], [-0.012, -0.011, 6.388], [-1.273, 2.178, 6.447], [1.25, 2.182, 6.444], [2.511, -0.0, 7.869], [5.022, -0.003, 7.887], [1.255, 2.169, 8.047], [-1.262, 2.185, 8.054], [1.249, 0.67, 8.43], [0.004, 2.94, 8.494], [3.765, 0.694, 8.465], [2.509, 2.934, 8.519], [-0.017, 3.557, 9.907], [1.262, 0.134, 9.893], [3.766, 0.078, 9.934], [2.527, 3.579, 9.961], [1.298, 0.959, 10.913], [-0.048, 2.889, 11.078], [3.74, 0.695, 11.185], [2.546, 2.99, 11.213], [-1.21, 2.137, 12.247], [1.139, 3.425, 12.593], [1.077, 0.714, 12.735], [-0.093, 2.349, 14.649], [2.431, 2.363, 14.597], [3.674, 0.213, 14.731], [1.147, 0.122, 14.963], [2.388, 3.8, 17.032], [-0.113, 3.798, 17.019], [1.139, 1.638, 16.994], [3.651, 1.628, 16.974], [2.399, 0.902, 19.267], [-0.119, 0.89, 19.26], [-1.388, 3.092, 19.26], [1.138, 3.084, 19.252]]}, "structure_relaxed_in_r2scan": {"lattice_angstrom": [[5.035, 0.0, 0.0], [-2.518, 4.361, 0.0], [2.078, -2.244, 34.009]], "species": ["V", "Zn", "Zn", "Zn", "Zn", "V", "O", "O", "O", "O", "C", "C", "C", "C", "C", "C", "C", "C", "C", "C", "C", "C", "C", "C", "C", "C", "C", "C", "C", "C", "C", "C", "C", "C", "C", "C", "C", "C", "C", "C", "C", "C", "C", "C", "C", "C", "C", "C", "C", "C", "C", "C", "C", "C", "C", "C", "C", "C", "C", "C", "C", "C", "C", "C", "C", "C", "C", "C", "C", "C", "C", "C", "C", "C", "C", "C", "C", "C", "C", "C", "C", "C", "O", "O", "O", "O", "V", "Zn", "Zn", "V", "Zn", "Zn", "Zn", "V", "Zn", "Zn", "Zn", "V", "Zn", "Zn", "Zn"], "cartesian_positions_angstrom": [[0.379, 0.247, -12.555], [2.862, 0.25, -12.504], [1.633, 2.398, -12.454], [-0.887, 2.427, -11.996], [1.526, 3.936, -10.499], [1.319, 0.672, -10.062], [2.772, 1.326, -9.245], [-1.069, 3.517, -9.193], [0.209, 1.35, -8.955], [1.617, 3.385, -8.744], [3.16, 1.076, -7.932], [-0.62, 3.27, -7.914], [-0.482, 1.73, -7.86], [0.809, 3.89, -7.834], [2.55, 1.431, -6.442], [-1.221, 3.615, -6.439], [-0.019, 1.464, -6.429], [1.223, 3.654, -6.401], [2.52, 4.358, -5.989], [1.26, 2.18, -5.986], [3.772, 2.182, -5.855], [2.512, 0.003, -5.834], [1.269, 2.175, -4.39], [0.01, -0.002, -4.392], [3.774, 2.183, -4.349], [2.513, 0.006, -4.336], [1.256, 0.729, -3.855], [0.005, 2.905, -3.854], [3.784, 0.727, -3.852], [2.518, 2.91, -3.86], [1.259, 0.727, -2.313], [0.0, 2.907, -2.313], [3.777, 0.727, -2.313], [2.518, 2.907, -2.313], [2.518, 1.454, -1.799], [1.259, 3.634, -1.799], [0.0, 1.454, -1.799], [-1.259, 3.634, -1.799], [2.518, 1.454, -0.257], [1.259, 3.634, -0.257], [0.0, 1.454, -0.257], [-1.259, 3.634, -0.257], [-1.259, 2.18, 0.257], [-2.518, 4.361, 0.257], [1.259, 2.18, 0.257], [0.0, 4.361, 0.257], [-1.259, 2.18, 1.799], [-2.518, 4.361, 1.799], [1.259, 2.18, 1.799], [0.0, 4.361, 1.799], [0.0, 2.907, 2.313], [1.259, 0.727, 2.313], [2.518, 2.907, 2.313], [3.777, 0.727, 2.313], [0.002, 2.905, 3.851], [1.261, 0.73, 3.86], [2.519, 2.903, 3.851], [3.776, 0.728, 3.858], [-1.257, 3.629, 4.362], [1.261, 3.629, 4.36], [-0.001, 1.458, 4.374], [2.52, 1.458, 4.38], [1.264, 3.63, 5.895], [-1.255, 3.629, 5.901], [2.521, 1.461, 5.928], [0.004, 1.459, 5.924], [2.526, -0.0, 6.39], [0.001, -0.003, 6.391], [-1.254, 2.182, 6.456], [1.262, 2.186, 6.454], [2.522, 0.01, 7.882], [5.034, 0.001, 7.89], [1.264, 2.18, 8.057], [-1.257, 2.186, 8.065], [1.257, 0.683, 8.445], [0.007, 2.946, 8.497], [3.783, 0.698, 8.484], [2.52, 2.938, 8.529], [-0.015, 3.551, 9.91], [1.264, 0.122, 9.902], [3.77, 0.076, 9.957], [2.531, 3.564, 9.976], [1.31, 0.945, 10.926], [-0.04, 2.842, 11.054], [3.732, 0.653, 11.217], [2.549, 2.972, 11.221], [-1.179, 2.124, 12.238], [1.138, 3.407, 12.63], [1.095, 0.726, 12.765], [-0.061, 2.325, 14.662], [2.465, 2.357, 14.614], [3.703, 0.199, 14.762], [1.187, 0.102, 14.989], [2.401, 3.772, 17.057], [-0.094, 3.773, 17.064], [1.164, 1.608, 17.026], [3.677, 1.606, 17.001], [2.412, 0.874, 19.294], [-0.099, 0.87, 19.293], [-1.368, 3.065, 19.292], [1.155, 3.057, 19.27]]}}], "notes_on_the_results": {"notes": ["the search could add or remove atoms at the chemical potentials given, as if from a reservoir, and the interface energy includes what that gained; had the two crystals been their only source, with pure elements left over, the same cells would give −2.41 J/m², or less if those elements reacted in turn"]}, "run_times": ["structure search with the learned potential PET-MAD, 2 runs (101 to 108 atoms): 777 to 818 s each on 16 vCPUs (AMD EPYC).", "r²SCAN relaxation in our DFT code, 2 runs (101 to 108 atoms): 370 to 611 s each on 16 vCPUs (Intel Xeon).", "r²SCAN single point in our DFT code, 2 runs (101 to 108 atoms): 299 to 440 s each on 16 vCPUs (Intel Xeon)."]}